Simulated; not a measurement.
{"formula": "CoPt", "space_group": "P4/mmm", "property": "electric field gradients and quadrupole couplings", "method": {"name": "r²SCAN", "program": "dft", "known_error": "In our tests on 74 crystals, none a known magnet or with a U, 83 quadrupole couplings lay typically 10% from the measured ones, but small ones can be far off, and in four salts with nearly degenerate d orbitals Fe's Mössbauer splittings were mostly 1.6 to 3 times too large."}, "notes": ["The gradients are for atoms at rest. Vzz is the tensor's principal value of largest size. A coupling is the size of eQVzz/h, for the isotope's tabulated quadrupole moment Q (Stone, IAEA, INDC(NDS)-0833, 2021).", "Spin–orbit coupling is left out, which can move the gradients at and beside Pt. In our tests it moved some heavy elements' by next to nothing, and Bi's in Bi₂Se₃ by over half.", "The gradients are those of the magnetic state, whose order, uneven filling of the orbitals or slight distortion can give a site a gradient or an asymmetry that the structure's symmetry forbids. Where it makes a site's atoms differ, the largest is given. An NQR line leaves out the hyperfine field of that order, which would split it.", "The remaining notes are on the crystal's structure and ground state.", "r²SCAN puts the magnetic metals Cr, Fe and Co too low in energy beside many of their compounds, so one that has been made can seem unstable, most of all where that element is among its competing phases.", "r²SCAN can give a metal moments that are too large, or that the real one lacks, and can choose the wrong order."], "values": {"sites": {"Co": {"Vzz_1e21_V_per_m2": -5.28, "asymmetry": 0.0, "Vzz_axis": "along c", "isotope": "59Co", "quadrupole_coupling_size_MHz": 53.6, "highest_NQR_line_MHz": 11.5}, "Pt": {"Vzz_1e21_V_per_m2": null}}}, "structure": {"cell": {"a": 2.675, "c": 3.732}, "sites": [["Co", "1a", 0, 0, 0], ["Pt", "1d", 0.5, 0.5, 0.5]], "relaxed_in": "r²SCAN", "starting_structure": "a measured one from the Crystallography Open Database"}, "ground_state": {"method": "r²SCAN", "program": "dft", "energy_above_hull_meV_per_atom": 3, "magnetic_order": "ferromagnetic"}, "notes_on_the_results": {"notes": ["In 10²¹ V/m², Vzz comes out as +7.46 (asymmetry 0.00) at Pt. That isn't given as a value, since it's what is left of large parts that cancel, on which our codes have disagreed.", "By Löwdin's projections, Co's d orbitals hold 7.63 electrons, and dxy + dx²−y² − (dxz + dyz)/2 − dz² is −0.12, with z along the axis of Vzz. These counts move charge from anions to cations, so they compare only between sites with like neighbours, and to about 0.03 electron. A positive imbalance makes Vzz more positive, but uneven p orbitals, which aren't counted, often outweigh it."]}, "run_times": {"this_property": ["r²SCAN single point with electric field gradients (2 atoms, 37,044 k-points, spin-polarised): 50 s on 16 vCPUs (Intel Xeon).", "r²SCAN single point with electric field gradients (2 atoms, 14,520 k-points, spin-polarised): 37 s on 4 vCPUs (AMD EPYC).", "r²SCAN single point (2 atoms, 7,776 k-points, spin-polarised): 17 s on 4 vCPUs (AMD EPYC).", "Together these used 17 vCPU-minutes."]}}